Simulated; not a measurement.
{"formula": "La15Ni8O32", "space_group": "Cm", "property": "relaxed structure and formation energy", "method": {"name": "r²SCAN+U (U = 2.4 eV on Ni)", "program": "dft", "known_error": "On oxides and halides with a U in our tests, it missed measured formation enthalpies by 0.03 eV per atom and volumes by 1% on average. Its competing phases and elements may have used any of our builds. Put on one zero, their energies agreed within 0.13 meV per atom in nine of ten, but about one magnetic run in fifty ended in another state."}, "notes": ["A learned potential took the relaxation's first steps, and DFT finished it. No distortion of lower symmetry was looked for, except any that an order of spins or orbitals brings, so the crystal may be unstable against one.", "The hull is built from a list of measured and predicted phases of these elements, in the same method. Most of those were relaxed by a learned potential and then loosely by DFT, which in a few left the potential's cell as it was.", "The energies of the metals with a U, and of O₂, F₂ and Cl₂, each have a shift that is fitted to measured formation enthalpies.", "The states at the Fermi level are averaged over about 0.1 eV.", "A label such as La1 counts that element's sites, in the structure's order.", "The formation energy is relative to double hcp La, Ni's fitted energy and O₂'s fitted energy.", "r²SCAN+U can choose the wrong magnetic order, or give one to a crystal that really has none."], "caution": "Some of these results are doubtful; see the notes after them.", "structure": {"cell": {"a": 20.626, "b": 10.826, "c": 6.897, "beta": 104.82}, "sites": [["La", "2a", 0, 0, 0], ["La", "2a", 0.0684, 0, 0.5785], ["La", "2a", 0.2479, 0, 0.4948], ["La", "2a", 0.3247, 0, 0.0874], ["La", "2a", 0.5636, 0, 0.5947], ["La", "2a", 0.7496, 0, 0.5021], ["La", "2a", 0.8202, 0, 0.0833], ["La", "4b", 0.121, 0.2608, 0.2401], ["La", "4b", 0.195, 0.248, 0.8318], ["La", "4b", 0.3794, 0.2437, 0.7522], ["La", "4b", 0.4451, 0.2453, 0.3267], ["Ni", "2a", 0.1588, 0, 0.0409], ["Ni", "2a", 0.408, 0, 0.5485], ["Ni", "2a", 0.6591, 0, 0.0424], ["Ni", "2a", 0.9095, 0, 0.5417], ["Ni", "4b", 0.0334, 0.252, 0.7974], ["Ni", "4b", 0.2834, 0.2499, 0.296], ["O", "2a", 0.1146, 0, 0.2966], ["O", "2a", 0.1984, 0, 0.7673], ["O", "2a", 0.3523, 0, 0.779], ["O", "2a", 0.4442, 0, 0.294], ["O", "2a", 0.6286, 0, 0.334], ["O", "2a", 0.712, 0, 0.7934], ["O", "2a", 0.8687, 0, 0.8077], ["O", "2a", 0.9516, 0, 0.2799], ["O", "4b", 0.0759, 0.25, 0.5149], ["O", "4b", 0.0977, 0.1259, 0.908], ["O", "4b", 0.1032, 0.3697, 0.9012], ["O", "4b", 0.2224, 0.1262, 0.1606], ["O", "4b", 0.2239, 0.3746, 0.1631], ["O", "4b", 0.2385, 0.2511, 0.5474], ["O", "4b", 0.3316, 0.2465, 0.0298], ["O", "4b", 0.3447, 0.1259, 0.4196], ["O", "4b", 0.3472, 0.3726, 0.4187], ["O", "4b", 0.4705, 0.1311, 0.6513], ["O", "4b", 0.473, 0.3744, 0.6612], ["O", "4b", 0.4922, 0.2715, 0.0519]], "relaxed_in": "r²SCAN+U (U = 2.4 eV on Ni)", "before_relaxation": {"source": "a calculated one from the Materials Project", "space_group": "Cm", "cell": {"a": 20.731, "b": 10.93, "c": 6.914, "beta": 104.45}, "sites": [["La", "2a", 0, 0, 0], ["La", "2a", 0.0691, 0, 0.5783], ["La", "2a", 0.2494, 0, 0.4954], ["La", "2a", 0.3239, 0, 0.083], ["La", "2a", 0.5653, 0, 0.596], ["La", "2a", 0.7491, 0, 0.499], ["La", "2a", 0.8192, 0, 0.0792], ["La", "4b", 0.1218, 0.2589, 0.24], ["La", "4b", 0.1949, 0.2488, 0.8295], ["La", "4b", 0.3789, 0.2447, 0.7487], ["La", "4b", 0.4457, 0.246, 0.325], ["Ni", "2a", 0.1594, 0, 0.0409], ["Ni", "2a", 0.4095, 0, 0.5459], ["Ni", "2a", 0.6573, 0, 0.0459], ["Ni", "2a", 0.91, 0, 0.5383], ["Ni", "4b", 0.0334, 0.2515, 0.7983], ["Ni", "4b", 0.2841, 0.25, 0.2926], ["O", "2a", 0.1153, 0, 0.2999], ["O", "2a", 0.2014, 0, 0.7692], ["O", "2a", 0.3543, 0, 0.7774], ["O", "2a", 0.4467, 0, 0.2971], ["O", "2a", 0.6281, 0, 0.3323], ["O", "2a", 0.7094, 0, 0.7839], ["O", "2a", 0.8673, 0, 0.8055], ["O", "2a", 0.9535, 0, 0.2793], ["O", "4b", 0.0784, 0.2485, 0.5151], ["O", "4b", 0.0977, 0.1256, 0.9085], ["O", "4b", 0.1028, 0.3686, 0.902], ["O", "4b", 0.2229, 0.1261, 0.1609], ["O", "4b", 0.2237, 0.3747, 0.1612], ["O", "4b", 0.2406, 0.2507, 0.5505], ["O", "4b", 0.3311, 0.2468, 0.0233], ["O", "4b", 0.346, 0.1256, 0.4135], ["O", "4b", 0.3479, 0.3731, 0.4128], ["O", "4b", 0.4716, 0.1322, 0.6477], ["O", "4b", 0.4732, 0.3743, 0.6609], ["O", "4b", 0.4916, 0.2719, 0.0517]]}}, "values": {"formation_energy_eV_per_atom": -2.935, "energy_above_hull_meV_per_atom": 24, "band_gap_eV": 0.0, "states_at_fermi_level_per_eV_per_atom": 0.08, "unenhanced_sommerfeld_coefficient_mJ_per_K2_per_mol_of_atoms": 0.19, "density_g_per_cm3": 6.84, "volume_Å3_per_atom": 13.53, "magnetic_order": "ferromagnetic", "kind_of_order_is_decided_in_this_method": false, "net_moment_μB_per_formula_unit": 13.0, "dimensions_of_bonding": 3, "is_polar": true, "nearest_neighbours_Å": {"Ni–O": 1.89, "La–O": 2.32}, "neighbours": {"La1, La3 and La6": "9 O at 2.33 to 2.80 Å", "La2, La4, La7, La9, La10 and La11": "9 O at 2.34 to 2.95 Å", "La5 and La8": "9 O at 2.32 to 3.02 Å", "Ni1, Ni3 and Ni4": "6 O (4 at 1.92 to 1.94 and 2 at 2.18 to 2.26 Å) [NiO₆ octahedron, uneven bonds, angles 85 to 101°]", "Ni2": "6 O at 1.93 to 2.19 Å [NiO₆ octahedron, uneven bonds, angles 85 to 99°]", "Ni5": "6 O at 1.91 to 2.33 Å [NiO₆ octahedron, uneven bonds, angles 85 to 101°]", "Ni6": "6 O (4 at 1.89 to 1.91 and 2 at 2.16 to 2.30 Å) [NiO₆ octahedron, uneven bonds]", "O1, O2, O7, O8, O14 and O15": "1 Ni at 2.16 to 2.30 Å and 5 La (1 at 2.36 to 2.39 and 4 at 2.66 to 2.95 Å)", "O3, O4, O5 and O20": "1 Ni at 2.08 to 2.26 Å and 4 La at 2.34 to 2.78 Å", "O6": "1 Ni at 2.26 Å and 5 La at 2.33 to 3.02 Å", "O9": "5 La (1 at 2.32 and 4 at 2.68 to 2.84 Å) and 1 Ni at 2.33 Å", "O10, O12, O13, O16, O17 and O19": "2 Ni at 1.89 to 1.94 Å (175 to 179° apart) and 4 La at 2.56 to 2.72 Å", "O11 and O18": "2 Ni at 1.91 to 1.93 Å (166 to 170° apart) and 3 La at 2.45 to 2.56 Å"}, "shortest_distances_of_other_pairs_Å": {"La–Ni": 3.11, "La–La": 3.53, "Ni–Ni": 3.81}, "lowest_mixture_of_other_formulas": [{"formula": "La4Ni3O10", "space_group": "Cmce", "share_of_atoms": 0.464, "formation_energy_eV_per_atom": -2.717, "structure_is_from": "the Materials Project"}, {"formula": "La2O3", "space_group": "P-3m1", "share_of_atoms": 0.409, "formation_energy_eV_per_atom": -3.771, "structure_is_from": "the Materials Project"}, {"formula": "NiO", "space_group": "Fm-3m", "share_of_atoms": 0.127, "formation_energy_eV_per_atom": -1.234, "structure_is_from": "the Materials Project"}], "energy_above_that_mixture_meV_per_atom": 24}, "notes_on_the_results": {"notes": ["Through its 9 O, each La shares faces with 4 to 5 La and 4 Ni, edges with 3 to 4 La, and corners with 6 to 8 La and 1 Ni. Through their 6 O, Ni1, Ni4 and Ni6 each share faces with 8 La, and corners with 2 La and 4 Ni (Ni–O–Ni 175 to 179°). Through its 6 O, Ni2 shares faces with 7 La, and corners with 1 La and 4 Ni (Ni–O–Ni 170 to 179°). Through their 6 O, Ni3 and Ni5 each share faces with 7 La, and corners with 2 La and 4 Ni (Ni–O–Ni 166 to 176°).", "No other structure of this formula was found to lie lower.", "The magnetic order is undecided, since the lowest states are too close to rank with confidence.", "Occupations of the d shells' natural orbitals, out of 1 for each spin, with U = 2.4 eV on Ni: Ni1, majority 1.00, 0.99 × 3, 0.90 and minority 0.99 × 3, 0.20, 0.17; Ni2, majority 1.00, 0.99 × 2, 0.97, 0.89 and minority 0.99 × 3, 0.20 × 2; Ni3, majority 1.00, 0.99 × 3, 0.90 and minority 0.99 × 3, 0.21, 0.16; Ni4, majority 1.00, 0.99 × 3, 0.89 and minority 0.99 × 3, 0.20, 0.17. Other sites are left out.", "The electrons with a U may settle in several states, and this is the lowest that a search found in this cell.", "Its Fermi level lies about 1.6 eV below a gap of about 0.3 eV, with 3 holes between them for every 55 atoms.", "The crystal comes out as a metal with its U, which suits insulators: a U favours moments, and an order of charges or orbitals that would open a gap can be missed."]}, "run_times": {"relaxation_and_ground_state": ["The learned potential PET-OMat, first guess at the structure, which DFT may not use (55 atoms): 14 s on 4 vCPUs (Intel Xeon).", "r²SCAN+U single point, 26 runs (55 atoms): from 2.0 min to 7.6 min (both of those: 32 k-points, spin-polarised, light settings) on 4 vCPUs, summing to 93 min.", "r²SCAN+U single point, 25 runs (spin-polarised): from 57 s (55 atoms, 16 k-points) to 7.0 min (55 atoms, 135 k-points) on 16 vCPUs, summing to 63 min.", "r²SCAN+U single point, 6 runs (110 atoms, spin-polarised, light settings): from 6 s (16 k-points) to 8 s (18 k-points) on one H100 GPU, summing to 40 s.", "r²SCAN+U search for the lowest filling of the orbitals, 2 runs (55 atoms, 9 k-points, spin-polarised, light settings): 99 s to 21 min each on 4 vCPUs.", "r²SCAN+U relaxation (55 atoms, 60 k-points, spin-polarised, 6 steps): 5.1 min on 16 vCPUs (AMD EPYC).", "r²SCAN+U relaxation, 3 runs (55 atoms, 60 k-points, spin-polarised): from 15 s (7 steps) to 30 s (17 steps) on one H100 GPU, summing to 65 s.", "r²SCAN+U relaxation (110 atoms, 30 k-points, spin-polarised, 9 steps): 15 min on 32 vCPUs (AMD EPYC).", "r²SCAN+U single point with band energies, 2 runs (55 atoms, 135 k-points, spin-polarised): 5.5 min (bands at 27 k-points) and 10 min (bands at 104 k-points) on 16 vCPUs (AMD EPYC).", "Together these used 38 vCPU-hours and 1.8 min of an H100."]}}